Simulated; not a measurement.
{"formula": "Hf4CN", "space_group": "I4_1md", "property": "electric field gradients and quadrupole couplings", "method": {"name": "r²SCAN", "program": "dft", "known_error": "In our tests on 74 crystals, 83 quadrupole couplings of various elements lay typically 10% from the measured ones, and within 25% four times in five, though small ones can be far off."}, "notes": ["The gradients are for atoms at rest. Vzz is the tensor's principal value of largest size. A coupling is the size of eQVzz/h, for the isotope's tabulated quadrupole moment Q (Stone, IAEA, INDC(NDS)-0833, 2021). A site's number counts its element's sites in the structure's order.", "Spin–orbit coupling is left out, which can move the gradients at and beside Hf. In our tests it moved some heavy elements' by next to nothing, and Bi's in Bi₂Se₃ by over half."], "caution": "Some of these results are doubtful; see the notes after them.", "values": {"sites": {"Hf1": {"Vzz_1e21_V_per_m2": 27.9, "asymmetry": 0.91, "isotope": "177Hf", "quadrupole_coupling_size_MHz": 2273, "highest_NQR_line_MHz": 443}, "Hf2": {"Vzz_1e21_V_per_m2": 25.4, "asymmetry": 0.57, "isotope": "177Hf", "quadrupole_coupling_size_MHz": 2071, "highest_NQR_line_MHz": 429}, "C": {"Vzz_1e21_V_per_m2": 0.65, "asymmetry": 0.49}, "N": {"Vzz_1e21_V_per_m2": 0.32, "asymmetry": 0.56, "Vzz_axis": "at right angles to c", "isotope": "14N", "quadrupole_coupling_size_MHz": 0.16, "highest_NQR_line_MHz": 0.142}}}, "structure": {"cell": {"a": 7.588, "c": 6.593}, "sites": [["Hf", "8b", 0, 0.2026, 0], ["Hf", "8b", 0, 0.2044, 0.4935], ["C", "4a", 0, 0, 0.7428], ["N", "4a", 0, 0, 0.251]], "relaxed_in": "r²SCAN", "starting_structure": "a calculated one from the Alexandria database"}, "ground_state": {"method": "r²SCAN", "program": "dft", "energy_above_hull_meV_per_atom": 38, "magnetic_order": "none"}, "notes_on_the_results": {"notes": ["By Löwdin's projections, N's p orbital along the axis of Vzz holds 1.39 electrons, and the two across it 1.40 each on average. These counts move charge from anions to cations, so they compare only between sites with like neighbours, and to about 0.03 electron. In our tests an imbalance of under 0.2 electron followed the gradient poorly.", "At Hf1, Hf2 and C, a coarser mesh of k-points may change the gradient by up to a quarter, or by 0.04 × 10²¹ V/m² where it is small.", "Where the asymmetry is near 1, Vzz's sign and axis say little."]}, "run_times": {"this_property": ["r²SCAN single point with electric field gradients (12 atoms, 10×10×10 k-mesh): 28 s on 16 vCPUs (AMD EPYC).", "r²SCAN single point with electric field gradients (12 atoms, 8×8×8 k-mesh): 56 s on 4 vCPUs (AMD EPYC).", "r²SCAN single point (12 atoms, 8×8×8 k-mesh): 67 s on 4 vCPUs (AMD EPYC).", "Together these used 16 vCPU-minutes."]}}